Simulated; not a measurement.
{"formula": "Rb2InBr3", "space_group": "C2/c", "property": "electric field gradients and quadrupole couplings", "method": {"name": "r²SCAN+rVV10", "program": "dft", "known_error": "In our tests on 74 crystals, 83 quadrupole couplings of various elements lay typically 10% from the measured ones, and within 25% four times in five, though small ones can be far off."}, "notes": ["The gradients are for atoms at rest. Vzz is the tensor's principal value of largest size. A coupling is the size of eQVzz/h, for the isotope's tabulated quadrupole moment Q (Stone, IAEA, INDC(NDS)-0833, 2021). A site's number counts its element's sites in the structure's order.", "Spin–orbit coupling is left out, which can move the gradients at and beside In. In our tests it moved some heavy elements' by next to nothing, and Bi's in Bi₂Se₃ by over half.", "The remaining notes are on the crystal's structure and ground state.", "The gap of a halide in r²SCAN+rVV10 is typically 25 to 35% too narrow, by our tests."], "caution": "Some of these results are doubtful; see the notes after them.", "structure": {"cell": {"a": 14.949, "b": 6.824, "c": 9.426, "beta": 108.25}, "sites": [["Rb", "8f", 0.1639, 0.0054, 0.0827], ["In", "4e", 0, 0.4599, 0.25], ["Br", "4e", 0, 0.8873, 0.25], ["Br", "8f", 0.1631, 0.4949, 0.5813]], "relaxed_in": "r²SCAN+rVV10", "starting_structure": "a calculated one from the Alexandria database"}, "values": {"sites": {"Rb": {"Vzz_1e21_V_per_m2": -1.59, "asymmetry": 0.9, "isotope": "87Rb", "quadrupole_coupling_size_MHz": 5.12, "highest_NQR_line_MHz": 2.88}, "In": {"Vzz_1e21_V_per_m2": -6.74, "asymmetry": 0.04, "isotope": "115In", "quadrupole_coupling_size_MHz": 126, "highest_NQR_line_MHz": 21.0}, "Br1": {"Vzz_1e21_V_per_m2": 10.3, "asymmetry": 0.04, "Vzz_axis": "along b (towards a neighbouring In)", "isotope": "79Br", "quadrupole_coupling_size_MHz": 77.0, "highest_NQR_line_MHz": 38.5}, "Br2": {"Vzz_1e21_V_per_m2": -4.07, "asymmetry": 0.06, "Vzz_axis": "towards a neighbouring Rb", "isotope": "79Br", "quadrupole_coupling_size_MHz": 30.3, "highest_NQR_line_MHz": 15.2}}}, "ground_state": {"method": "r²SCAN+rVV10", "program": "dft", "energy_above_hull_meV_per_atom": 32, "magnetic_order": "none"}, "notes_on_the_results": {"notes": ["By Löwdin's projections, Br1's p orbital along the axis of Vzz holds 1.76 electrons, and the two across it 1.92 each on average; Br2's p orbital along the axis of Vzz holds 1.93 electrons, and the two across it 1.86 each on average. These counts move charge from anions to cations, so they compare only between sites with like neighbours, and to about 0.03 electron. In our tests an imbalance of under 0.2 electron followed the gradient poorly.", "Where the asymmetry is near 1, Vzz's sign and axis say little.", "The remaining notes are on the crystal's structure and ground state.", "The crystal's relaxation moved far from the starting structure."]}, "run_times": {"this_property": ["r²SCAN+rVV10 single point with electric field gradients (12 atoms, 96 k-points): 13 s on 16 vCPUs (Intel Xeon).", "r²SCAN+rVV10 single point (12 atoms, 96 k-points): 23 s on 16 vCPUs (Intel Xeon).", "Together these used 9.6 vCPU-minutes."]}}